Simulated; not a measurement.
{"formula": "ZnSnP2", "space_group": "I-42d", "property": "the optical frequencies, with the atoms that move in each", "method": {"name": "lattice dynamics at Γ, starting from the crystal as relaxed in rVV10", "program": "VASP 6.6.1", "run_in": "rVV10", "as_run": ["VASP calculated the vibrations at Γ from displacements in rVV10, for the relaxed crystal."], "in_general": "The harmonic frequencies at the zone centre of the primitive cell are calculated in the ground state's own method and magnetic order, for a metal or an insulator. They leave out the longitudinal shift, anharmonicity and the rest of the zone, so they can't show that a crystal is stable. Against 15 or more crystals' measurements, r²SCAN's and HSE06's highest frequency was typically 2 or 3% off, more if soft. Our DFT code gives the force constants, or VASP the forces on displaced atoms, from which our own scripts take them. The scripts impose the crystal's symmetry and the acoustic sum rule, and find the modes."}, "notes": ["VASP calculated the vibrations at Γ from displacements in rVV10, for the relaxed crystal."], "structure": {"cell": {"a": 5.724, "c": 11.486}, "sites": [["Zn", "4a", 0, 0, 0], ["Sn", "4b", 0, 0, 0.5], ["P", "8d", 0.2269, 0.25, 0.125]], "relaxed_in": "rVV10", "starting_structure": "a calculated one from the Materials Project"}, "values": {"lowest_optical_vibration_at_Γ_in_cm⁻¹": 79, "highest_vibration_at_Γ_without_the_longitudinal_shift_in_cm⁻¹": 335}, "notes_on_the_results": {"notes": ["Optical vibrations at Γ in cm⁻¹, each with the element that has the largest share of its kinetic energy: 79 (×2, 46% Sn), 93 (52% Zn), 97 (47% Sn), 108 (×2, 45% Zn), 164 (×2, 66% Zn), 192 (53% Zn), 285 (100% P), 286 (100% P), 296 (×2, 78% P), 300 (74% P), 306 (×2, 81% P), 312 (×2, 85% P), 316 (100% P), 332 (89% P), 335 (89% P). In a polar crystal these are the transverse frequencies.", "Each element's frequency in cm⁻¹, if one of its atoms moved in every primitive cell, all in step, with the other atoms held, as a root mean square over sites and directions: Zn 157, Sn 153 and P 287. The root mean square of all the frequencies at Γ, with the three acoustic ones as zero, is 231 cm⁻¹."]}, "run_times": {"this_calculation": ["VASP, rVV10 forces in one displaced cell for Γ phonons, 7 runs (8 atoms, 200 k-points): 1.9 to 3.7 min each on 16 vCPUs, summing to 20 min."]}}